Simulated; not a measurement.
{"step": "CH3C(CH)OH* → CH3C(CH)O* + H*", "face": "Ir(211)", "about": "Part of a network of reactions for the thermal atomic layer deposition of Ir on itself. The slab was cut from the crystal at rev-vdW-DF2's lattice (a = 3.859 Å), and is 8.5 Å thick, with its lowest 50% of atoms held. It has (111) terraces three atoms wide, between (100) steps. In rev-vdW-DF2's tests of this slab with Cl, CO and an adatom, a finer k-mesh than the energies' moved an energy of adsorption by up to 0.008 eV (0.4%), a wider cell (where the site was the same) by 0.009 eV (0.5%), and more held layers by 0.02 eV (1.2%), where the percentages are of those energies' mean size.", "method": "Plane-wave PAW DFT in our DFT code. rev-vdW-DF2 made the structures and vibrations, from starts that learned potentials proposed, and r²SCAN+rVV10, optB88-vdW and RPBE are single points on those structures. optB88-vdW is close kin to rev-vdW-DF2, so their agreement shows little, and RPBE has no dispersion, so it binds large fragments too weakly. A star marks what is adsorbed. Each fragment is alone in its cell on a clean face, where a film that grows is crowded and rough. Energies are electronic, with no zero-point energy unless they say so. The slab is Ir72, with its lowest 36 atoms held, in a cell of 1.09 nm² by 27.5 Å, with a dipole correction. Its k-mesh is 2×2 shifted for structures and 3×3 shifted for energies, which are extrapolated from a Gaussian smearing of 0.2 eV. Each energy had a search for lower electronic states. rev-vdW-DF2's also tested for a magnet, and the other methods have spin only where it found one. Wavenumbers are with the slab held still, so by the reduced mass the stretch of a bond to one of its atoms is too low, by up to about half where that atom is much the lighter. Reactants and products are each at their lowest found, and apart, from runs that aren't among those timed here. Atoms count as bonded within 1.22 times the sum of their covalent radii plus 0.1 Å, and hollows of different stacking aren't told apart.", "search": "The learned potential PET-MAD began 18 scans and 40 guesses with the bonds half made, and refined the lowest, which it also tried at 24 other places. Another learned potential climbed from 32 copies of the lowest tops. DFT tried 3 of the lowest paths, and a lower one may exist. Moves between sites and conformers are taken to be faster than the step. One calculator jumped between all these structures, which is the likely cause of any warning on its trajectory's energy.", "known_errors": ["Against 15 barriers of small molecules on Ru, Rh, Ir and NiAl, derived from measurements (three are those of functionals that match molecular beams, one of them RPBE), the mean absolute error was 0.41 eV (46% of the mean size) in rev-vdW-DF2, 0.50 (55%) in r²SCAN+rVV10, 0.35 (39%) in optB88-vdW and 0.16 (18%) in RPBE. On average rev-vdW-DF2 put the 7 from the gas 0.56 eV (77%) too low, the 5 splittings on the surface 0.29 eV (31%) too low and the 3 recombinations 0.28 eV (22%) too high. In rev-vdW-DF2, 29 differences between them of over 0.2 eV (0.87 on average) were 58% off, and 86% had the right sign. So rev-vdW-DF2 missed our pass mark (0.2 eV and 25%, with differences under 50% off and 85% right in sign). RPBE met it. Trends between faces are barely tested. No measured case had a halogen, a precursor or a large ligand, or was on Mo or a silicide.", "A random 162 steps were searched again on PET-MAD alone, about three times as hard and from another seed. In rev-vdW-DF2 its top was over 0.1 eV lower (about 14% of a typical barrier) in 24, and that much higher in 11. Only 10 of the lower ones were converged saddles that lead to the products, and those were at most 0.5 eV lower.", "As a test of the program alone, VASP made r²SCAN+rVV10 single points on the same structures for 1099 steps of smaller fragments without spin. Its barriers differed from our DFT code's by a mean 0.004 eV (0.6% of their mean size), and by at most 0.03."], "outcome": "The top is a saddle that was converged on DFT's forces, with a negative curvature along its mode. DFT relaxations from its two sides gave the structures before and after it. Those could stop at 0.05 eV/Å, so either may be a shelf and no true minimum.", "top_above_the_reactants_eV": {"rev-vdW-DF2": 0.52, "r²SCAN+rVV10": 0.55, "optB88-vdW": 0.51, "RPBE": 0.49, "range": "0.06 eV, 12% of their mean size (0.04 eV without RPBE)"}, "reaction_energy_eV": {"rev-vdW-DF2": -0.61, "r²SCAN+rVV10": -0.71, "optB88-vdW": -0.6, "RPBE": -0.56, "range": "0.15 eV, 24% of their mean size (0.11 eV without RPBE)", "signs": "agree"}, "rates": {"about": "By transition-state theory, at kT/h over the highest in free energy of the top and the two sides, with no tunnelling, diffusion or count of equivalent paths. Where two fragments meet, a constant is per site, and is to be multiplied by both coverages. The adsorbate's atoms vibrate harmonically on a rigid slab, with imaginary modes and those under 50 cm⁻¹ raised to that, which understates the entropy of what is loosely bound.", "°C": [200, 300, 400], "forward": {"rev-vdW-DF2_zero_point_change_to_the_top_eV": -0.19, "rev-vdW-DF2_prefactor_over_the_top_at_300_°C_per_s": "9.7e+12", "log10_rate_constant_per_s": {"rev-vdW-DF2": [9.4, 10.1, 10.6], "r²SCAN+rVV10": [9.1, 9.8, 10.3], "optB88-vdW": [9.6, 10.2, 10.7], "RPBE": [9.7, 10.4, 10.8], "range": [0.6, 0.6, 0.5], "range_without_RPBE": [0.5, 0.4, 0.4]}}, "backward": {"rev-vdW-DF2_zero_point_change_to_the_top_eV": -0.06, "rev-vdW-DF2_prefactor_over_the_top_at_300_°C_per_s": "1.7e+13", "log10_rate_constant_per_s": {"rev-vdW-DF2": [1.8, 3.8, 5.3], "r²SCAN+rVV10": [0.4, 2.7, 4.3], "optB88-vdW": [2.0, 4.0, 5.4], "RPBE": [2.7, 4.6, 5.9], "range": [2.3, 1.9, 1.6], "range_without_RPBE": [1.6, 1.3, 1.1]}}}, "in_rev-vdW-DF2": {"apart": {"CH3C(CH)OH*": "C to 2 Ir; C to 1 Ir", "CH3C(CH)O*": "C to 2 Ir; O to 1 Ir", "H*": "H to 2 Ir"}, "along_the_path": {"before": {"eV_against_the_top_on_the_structures_mesh": -0.52, "parting_O8–H9_Å": 1.0, "bonded": "C to 2 Ir"}, "top": {"eV_against_the_top_on_the_structures_mesh": 0.0, "parting_O8–H9_Å": 1.59, "bonded": "C to 2 Ir; H to 1 Ir"}, "after": {"eV_against_the_top_on_the_structures_mesh": -0.06, "parting_O8–H9_Å": 2.16, "bonded": "C to 2 Ir; H to 2 Ir"}}, "at_the_top": {"bonds_to_the_slab_Å": {"C1–Ir(s)": [2.07, 2.1], "H9–Ir(s)": [1.72]}, "own_bonds_Å": {"C1–H2": 1.1, "C1–C3": 1.47, "C3–C4": 1.51, "C4–H5": 1.1, "C4–H6": 1.09, "C4–H7": 1.1, "C3–O8": 1.25}, "bader_charge_e": -0.19, "bader_charges_e": {"C1": -0.32, "H2": 0.05, "C3": 0.88, "C4": 0.01, "H5": 0.03, "H6": 0.04, "H7": 0.04, "O8": -1.07, "H9": 0.15}, "work_function_eV": {"clean": 5.53, "with_it": 4.94}, "d_band_centre_of_the_bonded_atoms_when_clean_eV": -2.01, "largest_move_of_a_slab_atom_Å": 0.1, "wavenumbers_cm-1": "140i 52 66 90 125 251 351 380 532 581 632 711 740 864 942 992 1029 1114 1232 1330 1408 1420 1587 2951 2961 3013 3062", "structure_Å": "C1 0.00 0.00 1.63; H2 -0.64 -0.58 2.32; C3 0.79 1.03 2.32; C4 0.25 1.56 3.63; H5 0.29 0.76 4.39; H6 0.84 2.42 3.97; H7 -0.81 1.84 3.52; O8 1.88 1.47 1.90; H9 2.14 0.87 0.45; Ir(s) -1.20 0.70 0.06; Ir(s) 0.86 -1.05 0.07; Ir(s) 2.36 0.77 -1.25"}}, "run_times": ["a search for a fragment's poses with the learned potential PET-MAD (81 atoms): 389 s on 16 vCPUs (Intel Xeon).", "a search for a step's saddles with the learned potential PET-MAD (81 atoms): 2,599 s on 16 vCPUs (Intel Xeon).", "rev-vdW-DF2 search for a saddle and its ends in our DFT code, with the learned potential PET-MAD choosing the steps, 2 runs (81 atoms): 482 to 2,841 s each on 16 vCPUs (AMD EPYC, Intel Xeon).", "rev-vdW-DF2 relaxation of a slab in our DFT code (72 atoms): 37 s on 16 vCPUs (AMD EPYC).", "rev-vdW-DF2 single point on a slab in our DFT code, with a search for lower electronic states, 3 runs (72 to 81 atoms): 43 to 673 s each on 16 vCPUs (AMD EPYC).", "r²SCAN+rVV10 single point on a slab in our DFT code, with a search for lower electronic states, 2 runs (72 to 81 atoms): 235 to 302 s each on 16 vCPUs (AMD EPYC).", "optB88-vdW single point on a slab in our DFT code, with a search for lower electronic states, 2 runs (72 to 81 atoms): 76 to 142 s each on 16 vCPUs (AMD EPYC, Intel Xeon).", "RPBE single point on a slab in our DFT code, with a search for lower electronic states, 2 runs (72 to 81 atoms): 42 to 53 s each on 16 vCPUs (AMD EPYC).", "searches for saddles and their ends with a learned potential, and not DFT (81 atoms): 20 s on one shared H100.", "rev-vdW-DF2 force constants of an adsorbate by finite differences in our DFT code, 2 runs (81 atoms): 447 to 599 s each on 16 vCPUs (AMD EPYC)."]}